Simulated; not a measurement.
{"formula": "CsHSO4", "space_group": "P2_1/c", "property": "surface energy and band edges", "of": {"face": "(1 0 0)", "termination": "O, with O at 0.67 Å and Cs at 0.82 Å beneath it as cut"}, "method": {"name": "r²SCAN on a slab, with HSE06 for the band edges that are marked so", "program": "dft", "known_error": "In our tests on ten faces, ionisation energies were on average 0.4 eV off in HSE06 and 0.8 in r²SCAN, and up to 1.1 and 1.7 too low (MgO), and seven faces' affinities 0.3 and 0.4 eV off on average, and up to 0.9 and 1.2; the surface energy is untested."}, "notes": ["The band edges are the crystal's own, and leave out the face's states in the gap.", "The cut breaks 19.0 Cs–O (3.11 to 3.30 Å) bonds per nm², for the two new faces together.", "The slab is bare and stoichiometric. A learned potential (PET-OMat) chose its cut and starting positions, from which r²SCAN relaxed it, with its middle held. A reconstruction may have been missed.", "The remaining notes are on the crystal's structure and ground state.", "The gap in r²SCAN is typically 20 to 30% too narrow, by our tests."], "caution": "Some of these results are doubtful; see the notes after them.", "structure": {"cell": {"a": 7.783, "b": 8.172, "c": 7.732, "beta": 110.61}, "sites": [["Cs", "4e", 0.2147, 0.1292, 0.2088], ["H", "4e", 0.3701, 0.7049, 0.9529], ["S", "4e", 0.2479, 0.6316, 0.2216], ["O", "4e", 0.1025, 0.7507, 0.142], ["O", "4e", 0.1951, 0.0014, 0.8167], ["O", "4e", 0.3323, 0.5729, 0.0901], ["O", "4e", 0.4134, 0.727, 0.368]], "relaxed_in": "r²SCAN", "starting_structure": "a measured one from the Crystallography Open Database", "slab": {"atoms": 84, "thickness_A": 21.9, "surface_cell": {"a": 7.73, "b": 8.17, "gamma": 90.0}}}, "values": {"surface_energy_J_per_m2": 0.19, "ionisation_energy_eV": 7.26, "electron_affinity_eV": 0.98, "ionisation_energy_hse06_eV": 8.14, "electron_affinity_hse06_eV": 0.76, "gap_at_face_eV": 6.08, "filled_surface_states_above_valence_top_eV": 0.2, "tensile_surface_stress_averaged_over_directions_N_per_m": 0.3, "outer_atoms_move_out_from_slab_middle_A": {"O": -0.06}}, "ground_state": {"method": "r²SCAN", "program": "dft", "energy_above_hull_meV_per_atom": 0, "magnetic_order": "none"}, "notes_on_the_results": {"notes": ["The gap is wider than any in our tests, so the band edges may be off by more than in those.", "Another cut of this face gives 0.11 J/m²."]}, "run_times": {"this_property": ["The learned potential PET-OMat, first guess at the structure, which DFT may not use (28 atoms): 16 s on 4 vCPUs (AMD EPYC).", "The learned potential PET-OMat, screening and relaxations of candidate slabs, 3 runs (at most 128 atoms): from 3.2 min (1 face) to 15 min (14 faces) on 16 vCPUs, summing to 24 min.", "r²SCAN relaxation in a fixed cell, 10 runs (cell with vacuum): from 22 s (56 atoms, 6 k-points, 5 steps) to 59 s (84 atoms, 9 k-points, 9 steps) on 16 vCPUs, summing to 6.3 min.", "r²SCAN single point, 15 runs (cell with vacuum): from 12 s (56 atoms, 4 k-points) to 39 s (84 atoms, 9 k-points) on 16 vCPUs, summing to 5.0 min.", "r²SCAN single point, 3 runs (28 atoms): from 12 s to 16 s (both of those: 36 k-points) on 4 vCPUs (AMD EPYC), summing to 40 s.", "r²SCAN single point with band energies, 5 runs (84 atoms, 9 k-points, cell with vacuum): from 44 s (bands at 16 k-points) to 84 s (bands at 20 k-points) on 16 vCPUs (AMD EPYC), summing to 4.6 min.", "r²SCAN single point with band energies (28 atoms, 20 k-points, bands at 1 k-point): 10 s on 4 vCPUs (AMD EPYC).", "HSE06 single point, 6 runs: from 18 s (28 atoms, 20 k-points) to 63 s (56 atoms, 4 k-points, cell with vacuum) on 16 vCPUs (AMD EPYC), summing to 4.7 min.", "Together these used 12 vCPU-hours.", "These runs were for 5 cuts of its faces together."]}}